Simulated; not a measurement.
{"formula": "K3TlCe2Se6", "space_group": "C2/m", "property": "spin–orbit splittings at the band edges", "method": {"name": "r²SCAN with spin–orbit coupling", "program": "dft", "known_error": "In our tests on 11 semiconductors with no atom heavier than tellurium, r²SCAN's split-off energies were typically 5% under the measured ones (in Carrier and Wei, arXiv:cond-mat/0403409), while its gaps are usually too narrow, and its spin splittings have had only one test against measurement (Sakano et al., arXiv:1205.3005)."}, "notes": ["The bands, and so the gap, were made self-consistent with spin–orbit coupling, with no atom moved.", "The crystal has an inversion, which with time reversal keeps every level twofold, so no band's spins are split.", "Coordinates of k are in the reciprocal axes of the conventional cell.", "The remaining notes are on the crystal's structure and ground state.", "r²SCAN leaves the 4f electron of trivalent Ce at the Fermi level, which can make an insulator a metal. A partly filled 4f shell has several states in r²SCAN, and a calculation can end in one that is up to 0.1 eV per atom above the lowest.", "Without spin–orbit coupling, a narrow gap in r²SCAN+rVV10 of a compound of Sb, Te, Hg or Tl can be too wide as well as too narrow."], "caution": "The crystal's structure or ground state is in some doubt; see the notes after the results.", "structure": {"cell": {"a": 7.598, "b": 13.109, "c": 7.842, "beta": 108.8}, "sites": [["K", "2a", 0, 0, 0], ["K", "4g", 0, 0.3467, 0], ["Tl", "2d", 0, 0.5, 0.5], ["Ce", "4h", 0, 0.1682, 0.5], ["Se", "4i", 0.2036, 0, 0.7083], ["Se", "8j", 0.2436, 0.184, 0.2864]], "relaxed_in": "r²SCAN+rVV10", "starting_structure": "a calculated one from the Alexandria database"}, "values": {"r²SCAN_gap_without_the_coupling_eV": 0.55, "r²SCAN_gap_with_the_coupling_eV": 0.48, "valence_top_at": "zone-boundary point k = (0, 0, 0.5)", "conduction_bottom_at": "zone-boundary point k = (0, 0, 0.5)", "valence_spin_splitting_meV": 0, "valence_spin_splitting_coefficient_α_eV_Å": 0, "conduction_spin_splitting_meV": 0, "conduction_spin_splitting_coefficient_α_eV_Å": 0}, "ground_state": {"method": "r²SCAN+rVV10", "program": "dft", "energy_above_hull_meV_per_atom": 23, "magnetic_order": "none"}, "notes_on_the_results": {"notes": ["Without the coupling, neither edge is a threefold level that lies clear of the other bands, so no split-off energy is given.", "The remaining notes are on the crystal's structure and ground state.", "Its Ce comes out tetravalent, with no moment, which is doubtful in a compound without N, O, F or Cl: in our tests Ce was trivalent in all 30 such compounds that had a gap and a measured structure, though most of their formulas ask for that. So the real crystal, if it exists, may have moments on Ce, and then a narrower gap or none, whatever the method's usual error."]}, "run_times": {"this_property": ["r²SCAN single point, 2 runs (12 atoms): 10 s (3×3×3 k-mesh) and 19 s (96 k-points) on 4 vCPUs (Intel Xeon).", "r²SCAN single point with band energies (12 atoms, 4×4×4 k-mesh, bands at 95 k-points): 17 s on 16 vCPUs (Intel Xeon).", "r²SCAN single point with band energies (12 atoms, 4×4×4 k-mesh, bands at 5 k-points): 18 s on 4 vCPUs (Intel Xeon).", "r²SCAN+SOC single point with band energies (12 atoms, 36 k-points, with a search for the band edges over many further k-points): 21 s on 16 vCPUs (Intel Xeon).", "Together these used 13 vCPU-minutes."]}}